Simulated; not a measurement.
{"series": "Core levels after adsorption of SiH2I2 on Si(100)", "what_changes": "how the surface is ended", "about": "These values are gathered from the members' own records, and the series may have further members that aren't given here. A pair of members is compared in the methods that have both. The methods disagree on it if two put it in opposite orders, each by more than any stated margin, and it's otherwise too close to tell if one is within that margin. Signs are counted likewise. A percentage is null where the mean size is within the margin. Agreement between methods doesn't show that they're right.", "quantities": [{"quantity": "Si 2p3/2 binding energy from the clean face's vacuum level, in eV", "methods_and_checks": ["Plane-wave PAW DFT in VASP 6.6.1, as the difference of total energies with and without a core hole, corrected on a surface for the hole's periodic images. Each functional takes the same structure, which r²SCAN+rVV10 in our DFT code relaxed, mostly from a learned potential's proposal. Each element's binding energies are tied to one measured line, so the functionals' agreement on their size shows little, and it's their changes between members that test them. The runs have a frozen core, and on our test molecules r²SCAN's 2p shifts of Al, Si, P and S were on average 6 to 7% larger than all-electron PySCF's, by up to 0.6 eV, and some metals' were off by as large a share or more. A small shift whose initial- and final-state parts nearly cancel can be off by a larger one. A member with unlike atoms of an element gives the sort that its note names. Unless the quantity names an element, that atom can be of another element from one member to the next, as the one that binds comes first. Outside metals each face has its own zero, its vacuum level, so a change of binding energy between faces includes that of their potentials, and spectra wouldn't show it as it stands. Members can differ in their site and coverage, and their own records have the known errors."], "members": [{"member": "bare Si(100), with buckled dimers (p(2×2))", "note": "2p3/2 of Si in SiH2I2, bonded to 2 H and 2 I; its own record has a doubt; its sort is unchecked against measurements. Its energy was slow to settle, probably as electrons drifted into a level that the hole pulls down, so every functional's value may include some or all of that transfer.", "HSE06": 107.03, "PBEsol": 106.73}, {"member": "Si(100)-(2×1), with one NH₂ and one H on each dimer, and every NH₂ on the same side of the row", "note": "2p3/2 of Si in SiH2I2, bonded to 2 H and 2 I, and to N of the surface; its sort is unchecked against measurements", "r²SCAN": 105.49, "HSE06": 105.6, "PBEsol": 105.38}]}, {"quantity": "shift from free SiH2I2's Si bonded to 2 H and 2 I, in eV", "methods_and_checks": ["Plane-wave PAW DFT in VASP 6.6.1, as the difference of total energies with and without a core hole, corrected on a surface for the hole's periodic images. Each functional takes the same structure, which r²SCAN+rVV10 in our DFT code relaxed, mostly from a learned potential's proposal. Each element's binding energies are tied to one measured line, so the functionals' agreement on their size shows little, and it's their changes between members that test them. The runs have a frozen core, and on our test molecules r²SCAN's 2p shifts of Al, Si, P and S were on average 6 to 7% larger than all-electron PySCF's, by up to 0.6 eV, and some metals' were off by as large a share or more. A small shift whose initial- and final-state parts nearly cancel can be off by a larger one. A member with unlike atoms of an element gives the sort that its note names. Unless the quantity names an element, that atom can be of another element from one member to the next, as the one that binds comes first. Outside metals each face has its own zero, its vacuum level, so a change of binding energy between faces includes that of their potentials, and spectra wouldn't show it as it stands. Members can differ in their site and coverage, and their own records have the known errors."], "members": [{"member": "bare Si(100), with buckled dimers (p(2×2))", "note": "2p3/2 of Si in SiH2I2, bonded to 2 H and 2 I; counted from free SiH2I2's Si bonded to 2 H and 2 I; its own record has a doubt; its sort is unchecked against measurements. Its energy was slow to settle, probably as electrons drifted into a level that the hole pulls down, so every functional's value may include some or all of that transfer.", "HSE06": -1.04, "PBEsol": -1.24}, {"member": "Si(100)-(2×1), with one NH₂ and one H on each dimer, and every NH₂ on the same side of the row", "note": "2p3/2 of Si in SiH2I2, bonded to 2 H and 2 I, and to N of the surface; counted from free SiH2I2's Si bonded to 2 H and 2 I; its sort is unchecked against measurements", "r²SCAN": -2.53, "HSE06": -2.47, "PBEsol": -2.59}]}, {"quantity": "I 3d5/2 binding energy from the clean face's vacuum level, in eV", "methods_and_checks": ["Plane-wave PAW DFT in VASP 6.6.1, as the difference of total energies with and without a core hole, corrected on a surface for the hole's periodic images. Each functional takes the same structure, which r²SCAN+rVV10 in our DFT code relaxed, mostly from a learned potential's proposal. Each element's binding energies are tied to one measured line, so the functionals' agreement on their size shows little, and it's their changes between members that test them. The runs have a frozen core, and on our test molecules r²SCAN's 2p shifts of Al, Si, P and S were on average 6 to 7% larger than all-electron PySCF's, by up to 0.6 eV, and some metals' were off by as large a share or more. A small shift whose initial- and final-state parts nearly cancel can be off by a larger one. A member with unlike atoms of an element gives the sort that its note names. Unless the quantity names an element, that atom can be of another element from one member to the next, as the one that binds comes first. Outside metals each face has its own zero, its vacuum level, so a change of binding energy between faces includes that of their potentials, and spectra wouldn't show it as it stands. Members can differ in their site and coverage, and their own records have the known errors."], "members": [{"member": "bare Si(100), with buckled dimers (p(2×2))", "note": "3d5/2 of I in SiH2I2, bonded to Si, and to Si of the surface; its sort is unchecked against measurements", "r²SCAN": 626.04, "HSE06": 626.03, "PBEsol": 625.89}, {"member": "Si(100)-(2×1), with one NH₂ and one H on each dimer, and every NH₂ on the same side of the row", "note": "3d5/2 of I in SiH2I2, bonded to Si; the mean of 1 at 623.04 and 1 at 624.21 in r²SCAN; its sort is unchecked against measurements", "r²SCAN": 623.62, "HSE06": 623.64, "PBEsol": 623.64}], "agreement": {"margin": 0.1, "all methods": {"on_each_member's_sign": {"agree": 2, "disagree": 0}, "on_each_pair's_order": {"agree": 1, "disagree": 0}}, "HSE06 against r²SCAN": {"on_each_member's_sign": {"agree": 2, "disagree": 0}, "on_each_pair's_order": {"agree": 1, "disagree": 0}, "mean_difference": 0.005, "mean_absolute_difference_as_percent_of_the_mean_size": 0.0, "mean_absolute_difference_in_changes_between_members_as_percent_of_their_mean_size": 1.2}, "PBEsol against r²SCAN": {"on_each_member's_sign": {"agree": 2, "disagree": 0}, "on_each_pair's_order": {"agree": 1, "disagree": 0}, "mean_difference": -0.065, "mean_absolute_difference_as_percent_of_the_mean_size": 0.0, "mean_absolute_difference_in_changes_between_members_as_percent_of_their_mean_size": 7.0}}}, {"quantity": "shift from free SiH2I2's I bonded to Si, in eV", "methods_and_checks": ["Plane-wave PAW DFT in VASP 6.6.1, as the difference of total energies with and without a core hole, corrected on a surface for the hole's periodic images. Each functional takes the same structure, which r²SCAN+rVV10 in our DFT code relaxed, mostly from a learned potential's proposal. Each element's binding energies are tied to one measured line, so the functionals' agreement on their size shows little, and it's their changes between members that test them. The runs have a frozen core, and on our test molecules r²SCAN's 2p shifts of Al, Si, P and S were on average 6 to 7% larger than all-electron PySCF's, by up to 0.6 eV, and some metals' were off by as large a share or more. A small shift whose initial- and final-state parts nearly cancel can be off by a larger one. A member with unlike atoms of an element gives the sort that its note names. Unless the quantity names an element, that atom can be of another element from one member to the next, as the one that binds comes first. Outside metals each face has its own zero, its vacuum level, so a change of binding energy between faces includes that of their potentials, and spectra wouldn't show it as it stands. Members can differ in their site and coverage, and their own records have the known errors."], "members": [{"member": "bare Si(100), with buckled dimers (p(2×2))", "note": "3d5/2 of I in SiH2I2, bonded to Si, and to Si of the surface; counted from free SiH2I2's I bonded to Si; its sort is unchecked against measurements", "r²SCAN": -0.6, "HSE06": -0.62, "PBEsol": -0.76}, {"member": "Si(100)-(2×1), with one NH₂ and one H on each dimer, and every NH₂ on the same side of the row", "note": "3d5/2 of I in SiH2I2, bonded to Si; the mean of 1 at -3.60 and 1 at -2.43 in r²SCAN; counted from free SiH2I2's I bonded to Si; its sort is unchecked against measurements", "r²SCAN": -3.01, "HSE06": -3.01, "PBEsol": -3.01}], "agreement": {"margin": 0.1, "all methods": {"on_each_member's_sign": {"agree": 2, "disagree": 0}, "on_each_pair's_order": {"agree": 1, "disagree": 0}}, "HSE06 against r²SCAN": {"on_each_member's_sign": {"agree": 2, "disagree": 0}, "on_each_pair's_order": {"agree": 1, "disagree": 0}, "mean_difference": -0.01, "mean_absolute_difference_as_percent_of_the_mean_size": 0.6, "mean_absolute_difference_in_changes_between_members_as_percent_of_their_mean_size": 0.8}, "PBEsol against r²SCAN": {"on_each_member's_sign": {"agree": 2, "disagree": 0}, "on_each_pair's_order": {"agree": 1, "disagree": 0}, "mean_difference": -0.08, "mean_absolute_difference_as_percent_of_the_mean_size": 4.4, "mean_absolute_difference_in_changes_between_members_as_percent_of_their_mean_size": 6.6}}}]}